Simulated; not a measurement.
{"material": "amorphous C₆₄Si₃₆ at 2.152 g/cm³", "family": "covalent amorphous films", "design": {"base": "Si", "second": "C", "second_percent": 64, "third": null, "third_percent": 0, "fourth": null, "fourth_percent": 0, "packing": 79}, "nominal_atomic_percent": {"C": 64.0, "Si": 36.0}, "method": "One cell of this glass, which learned potentials quenched from the melt and DFT then relaxed. One cell's values scatter about the glass's. Springs hindered gas molecules from forming while it was hot, and where there is Si they also hinder any O from bonding to C or H. The density is an input. So fast a quench leaves far more dangling bonds than a real film has, and the composition may really crystallise or unmix. VASP then calculated the cells in r²SCAN+rVV10 at one k-point, without spin. A cell counts as relaxed if no force is over 0.15 eV/Å. A learned potential proposes how the ions follow a strain or a field, and directions in which it slides are pinned. That can leave one cell's modulus a fifth too high. The moduli are Voigt's averages, an upper bound. Neighbours are counted within 0.4 Å of the sum of their covalent radii but not across four-membered rings, and their means are over the atoms other than hydrogen. The mean bond length averages each kind of bond's median, and leaves out bonds to hydrogen. The formation energy is from the elements' crystals and molecules, whose runs had their own cutoff and k-meshes, with no correction. The electrons' responses are plain r²SCAN's. The spectrum is of independent electrons on a finer mesh, with the empty bands raised by HSE06's shift. The index is at 633 nm, from ε∞ in a finite field, with that spectrum's dispersion. A defect's absorption can pull a cell's index below √ε∞.", "check_against_measurements": {"summary": "Against measurements on deposited films, at their measured densities, this method's mean error, and its root-mean-square error in a change, were: Young's modulus 15% high and 31% (9 cases, and 4 with no value); index 31% high and 76% (10 cases, and 7 with no value); dielectric constant κ 4% low and 23% (13 cases, and 1 with no value). Over amorphous materials of all sorts, they were 1% high and 2% for 50 bond lengths, and 1% high and 13% for 53 coordination numbers. The index did no better than predicting no change. No formation energy or thermal conductivity was compared.", "properties": {"Young's modulus": {"bar": "missed, with an error in a change of 31%, against a bar of 22% and 143% for predicting no change", "least_change_taken_as_resolved": "37%"}, "dielectric constant κ": {"bar": "missed, with an error in a change of 23%, against a bar of 15% and 40% for predicting no change", "least_change_taken_as_resolved": "27%"}, "mean bond length": {"bar": "missed, with an error in a change of 2.7% among films, against a bar of 2% and 22% for predicting no change", "least_change_taken_as_resolved": "4%"}, "mean coordination number": {"bar": "missed, with an error in a change of 13% (15% among films), against a bar of 10% and 69% for predicting no change", "least_change_taken_as_resolved": "17%"}}, "failed": {"refractive index": "an error in a change of 76%, against a bar of 3.5% and 18% for predicting no change"}}, "atoms_in_the_cell": {"C": 64, "Si": 36}, "density_g_per_cm3": 2.152, "youngs_modulus_gpa": 170.085, "mean_coordination": 3.5, "mean_bond_length_angstrom": 1.807, "formation_energy_ev_per_atom": 0.521, "pressure_gpa": -5.012, "bulk_modulus_gpa": 98.319, "shear_modulus_gpa": 70.186, "hse06_gap_between_levels_at_gamma_ev": 0.449, "failures": ["It gave no response to a field. Its Born charges missed their sum rule by over 0.1 e an atom, as a stalled run's can, and it is left out."], "structure_from_the_learned_potential": {"cubic_cell_side_angstrom": 11.115, "positions_angstrom": {"C": [[4.068, 2.066, 1.125], [0.501, 3.081, 3.51], [6.764, 5.71, 3.904], [5.376, 5.196, 4.36], [6.555, 2.35, 2.902], [10.112, 8.932, 8.761], [7.746, 6.755, 10.009], [8.384, 7.479, 10.99], [2.95, 3.824, 4.952], [8.717, 3.709, 2.251], [6.093, 8.646, 3.84], [4.473, 4.867, 3.305], [2.154, 0.708, 4.867], [8.192, 10.391, 2.556], [10.36, 1.184, 1.22], [6.089, 10.203, 7.641], [6.543, 0.24, 5.021], [9.316, 2.781, 9.619], [5.886, 4.418, 0.517], [10.54, 2.755, 7.248], [4.52, 7.564, 2.185], [6.246, 4.036, 8.654], [9.204, 1.414, 4.378], [2.941, 1.424, 1.198], [1.584, 4.188, 0.834], [0.046, 9.773, 8.334], [7.194, 10.054, 1.523], [5.998, 7.887, 2.565], [6.336, 8.977, 1.493], [7.329, 8.724, 4.575], [8.969, 8.716, 7.944], [8.497, 9.472, 3.778], [1.38, 3.798, 10.801], [0.609, 1.06, 0.677], [10.402, 2.884, 8.614], [2.579, 9.492, 2.592], [3.878, 4.124, 5.981], [5.518, 9.863, 10.47], [1.888, 2.777, 7.778], [5.248, 9.057, 0.513], [10.717, 9.344, 0.618], [7.484, 3.388, 5.67], [2.748, 9.086, 1.287], [5.087, 4.803, 5.694], [8.762, 9.769, 6.937], [8.543, 10.799, 10.045], [6.742, 1.891, 10.826], [3.213, 4.283, 3.615], [11.069, 10.406, 3.371], [9.984, 10.254, 6.296], [2.768, 10.762, 7.911], [1.764, 0.919, 1.521], [7.454, 6.352, 6.825], [0.059, 10.235, 6.98], [0.869, 2.752, 6.815], [6.745, 6.484, 2.511], [4.112, 8.472, 1.105], [0.602, 1.005, 10.288], [4.871, 3.394, 8.98], [5.004, 9.463, 4.171], [5.175, 10.741, 4.734], [9.06, 4.85, 1.309], [7.755, 1.515, 7.549], [4.636, 1.644, 6.573]], "Si": [[9.805, 10.71, 4.556], [6.474, 1.775, 6.2], [10.047, 2.368, 2.845], [10.087, 10.491, 1.885], [4.491, 0.057, 7.511], [7.493, 3.877, 3.814], [7.097, 9.889, 6.045], [9.458, 9.017, 10.493], [9.114, 4.407, 10.65], [7.892, 10.947, 8.246], [9.421, 7.824, 3.534], [5.216, 5.662, 1.78], [6.618, 4.729, 6.828], [1.73, 10.913, 6.462], [9.775, 1.117, 10.501], [0.979, 2.702, 9.389], [5.078, 2.888, 10.794], [1.602, 10.974, 3.203], [8.48, 6.606, 1.596], [6.919, 11.042, 11.008], [3.985, 1.014, 4.899], [7.57, 0.857, 3.595], [7.749, 6.841, 5.122], [1.447, 2.644, 5.033], [4.748, 2.207, 2.903], [1.695, 3.97, 2.609], [1.468, 10.522, 9.285], [1.315, 9.349, 0.164], [7.674, 7.395, 8.259], [8.984, 2.334, 6.176], [5.865, 8.972, 8.957], [7.149, 3.036, 1.259], [3.743, 3.043, 7.532], [6.927, 5.051, 10.159], [3.556, 8.392, 3.68], [7.507, 2.561, 9.122]]}}, "structure_relaxed_by_dft": {"cubic_cell_side_angstrom": 11.115, "positions_angstrom": {"C": [[4.043, 2.092, 1.079], [0.475, 3.067, 3.466], [6.739, 5.717, 3.89], [5.349, 5.216, 4.354], [6.502, 2.403, 2.887], [10.116, 8.925, 8.711], [7.662, 6.827, 10.018], [8.329, 7.539, 10.994], [2.923, 3.833, 4.924], [8.703, 3.716, 2.228], [6.025, 8.656, 3.849], [4.453, 4.891, 3.288], [2.129, 0.729, 4.794], [8.158, 10.42, 2.53], [10.34, 1.207, 1.177], [6.141, 10.144, 7.623], [6.478, 0.207, 5.068], [9.305, 2.775, 9.611], [5.856, 4.411, 0.503], [10.511, 2.737, 7.222], [4.476, 7.546, 2.151], [6.264, 4.024, 8.644], [9.102, 1.447, 4.374], [2.945, 1.39, 1.125], [1.596, 4.197, 0.776], [0.067, 9.723, 8.255], [7.15, 10.073, 1.506], [5.955, 7.902, 2.555], [6.295, 8.992, 1.494], [7.327, 8.752, 4.505], [8.952, 8.727, 7.898], [8.472, 9.492, 3.75], [1.403, 3.792, 10.745], [0.6, 1.089, 0.632], [10.386, 2.888, 8.588], [2.559, 9.505, 2.571], [3.841, 4.134, 5.955], [5.561, 9.843, 10.447], [1.881, 2.736, 7.732], [5.222, 9.058, 0.488], [10.716, 9.395, 0.562], [7.449, 3.407, 5.681], [2.754, 9.135, 1.232], [5.058, 4.822, 5.686], [8.776, 9.715, 6.87], [8.518, 10.787, 10.006], [6.76, 1.912, 10.822], [3.212, 4.258, 3.584], [11.022, 10.501, 3.361], [9.97, 10.278, 6.274], [2.802, 10.662, 7.75], [1.746, 0.899, 1.435], [7.42, 6.386, 6.812], [0.074, 10.181, 6.89], [0.851, 2.735, 6.78], [6.707, 6.496, 2.498], [4.081, 8.47, 1.039], [0.593, 0.993, 10.218], [4.838, 3.393, 8.956], [4.912, 9.332, 4.304], [5.0, 10.61, 5.05], [8.93, 4.8, 1.219], [7.741, 1.502, 7.53], [4.612, 1.673, 6.502]], "Si": [[9.741, 10.782, 4.533], [6.438, 1.77, 6.21], [9.997, 2.355, 2.81], [10.058, 10.513, 1.853], [4.527, 10.966, 7.066], [7.462, 3.883, 3.822], [7.112, 9.862, 6.024], [9.425, 9.047, 10.457], [9.224, 4.499, 10.533], [7.79, 10.931, 8.249], [9.359, 7.789, 3.522], [5.18, 5.693, 1.745], [6.598, 4.733, 6.834], [1.731, 10.836, 6.339], [9.746, 1.112, 10.451], [0.965, 2.664, 9.35], [5.074, 2.892, 10.74], [1.576, 10.95, 3.165], [8.399, 6.633, 1.581], [6.908, 11.071, 10.999], [3.972, 1.033, 4.796], [7.456, 0.86, 3.605], [7.694, 6.875, 5.107], [1.432, 2.61, 4.991], [4.683, 2.287, 2.869], [1.682, 3.934, 2.551], [1.529, 10.48, 9.191], [1.335, 9.408, 0.121], [7.58, 7.438, 8.263], [8.934, 2.341, 6.176], [5.706, 8.906, 8.925], [7.12, 3.063, 1.242], [3.749, 3.012, 7.491], [6.933, 5.088, 10.169], [3.466, 8.348, 3.649], [7.514, 2.564, 9.095]]}}, "run_times": ["melt and quenches on learned NEPs in LAMMPS, and an anneal on PET-MAD-S 1.6, 6 runs (100 atoms): 2,375 to 4,227 s each on 4 vCPUs (AMD EPYC, Intel Xeon).", "r²SCAN+rVV10 relaxation in VASP, 5 runs (100 atoms): 275 to 1,174 s each on 16 vCPUs (AMD EPYC, Intel Xeon).", "r²SCAN response to a field in VASP, 2 runs (100 atoms): 1,627 to 1,936 s each on 16 vCPUs (AMD EPYC).", "a step, with no result, 2 runs: 8,304 to 9,721 s each on 16 vCPUs (AMD EPYC).", "r²SCAN+rVV10 force constants in VASP (100 atoms): 788 s on 16 vCPUs (Intel Xeon).", "r²SCAN+rVV10 elastic constants in VASP, 5 runs (100 atoms): 887 to 1,320 s each on 16 vCPUs (AMD EPYC, Intel Xeon).", "HSE06 levels in VASP, 3 runs (100 atoms): 72 to 142 s each on 16 vCPUs (AMD EPYC, Intel Xeon).", "r²SCAN optical spectrum in VASP, 3 runs (100 atoms): 331 to 810 s each on 16 vCPUs (AMD EPYC, Intel Xeon).", "r²SCAN response to a field in VASP, with no result: 42 s on 16 vCPUs (AMD EPYC)."]}